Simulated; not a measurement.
{"series": "Guests as interstitials at the coincidence interface of Al3Sc(111) with N-terminated wurtzite AlN(000-1)", "what_changes": "the guest", "about": "These values are gathered from the members' own records, and the series may have further members that aren't given here. A pair of members is compared in the methods that have both. The methods disagree on it if two put it in opposite orders, each by more than any stated margin, and it's otherwise too close to tell if one is within that margin. Signs are counted likewise. A percentage is null where the mean size is within the margin. Agreement between methods doesn't show that they're right.", "quantities": [{"quantity": "segregation energy, in eV: the guest's lowest form at the interface less its lowest in the bulk, so negative where it's bound", "methods_and_checks": ["r²SCAN relaxations, from a learned potential's search, with the other methods as single points on those structures, scaled to their own lattices. They're at 0 K, with one guest in a small periodic cell. A guest is kept to its named sort of site, in the bulk too, though it may prefer another. In our tests on 6 cases at interfaces, twice the area moved the lowest segregation energy by 0.04 eV on average (8% of the mean size, and at most 0.11 eV), and the change in the work of separation by 0.07 eV on average (8% of the mean size, and at most 0.18 eV). Harder searches on other potentials found a form over 0.05 eV lower, in the bulk or at the interface, in none of 20 random cases, and on the faces in 4 of 20. None of those tests had a compound wire or SiO2. An added guest in a conducting compound has many forms. Too few measurements could be compared to pass or fail our segregation energies at interfaces. Against the only one, a loosely measured enthalpy at Al's interface with Al₂O₃, r²SCAN bound the guest too weakly, by 57% of the measured size."], "members": [{"member": "H as an interstitial", "r²SCAN": -1.03, "PBEsol": -0.95, "RPBE": -0.95}, {"member": "C as an interstitial", "r²SCAN": -1.31, "PBEsol": -1.15, "RPBE": -1.08}, {"member": "N as an interstitial", "note": "In PBEsol, at the interface, there's no value. Another form or spin state lies over 0.05 eV below r²SCAN's lowest there, in that method.", "r²SCAN": -1.56, "RPBE": -1.42}, {"member": "O as an interstitial", "r²SCAN": -1.88, "PBEsol": -1.72, "RPBE": -1.62}, {"member": "F as an interstitial", "r²SCAN": -2.31, "PBEsol": -2.22, "RPBE": -2.09}], "agreement": {"margin": 0.05, "all methods": {"on_each_member's_sign": {"agree": 5, "disagree": 0}, "on_each_pair's_order": {"agree": 10, "disagree": 0}}, "RPBE against r²SCAN": {"on_each_member's_sign": {"agree": 5, "disagree": 0}, "on_each_pair's_order": {"agree": 10, "disagree": 0}, "mean_difference": 0.186, "mean_absolute_difference_as_percent_of_the_mean_size": 11.5, "mean_absolute_difference_in_changes_between_members_as_percent_of_their_mean_size": 14.4}, "PBEsol against r²SCAN": {"on_each_member's_sign": {"agree": 4, "disagree": 0}, "on_each_pair's_order": {"agree": 6, "disagree": 0}, "mean_difference": 0.122, "mean_absolute_difference_as_percent_of_the_mean_size": 7.5, "mean_absolute_difference_in_changes_between_members_as_percent_of_their_mean_size": 7.0}}}, {"quantity": "change in the ideal work of separation, in eV for each guest, when the interface is parted into two free faces, with the guest on the face of the wire", "methods_and_checks": ["r²SCAN relaxations, from a learned potential's search, with the other methods as single points on those structures, scaled to their own lattices. They're at 0 K, with one guest in a small periodic cell. A guest is kept to its named sort of site, in the bulk too, though it may prefer another. In our tests on 6 cases at interfaces, twice the area moved the lowest segregation energy by 0.04 eV on average (8% of the mean size, and at most 0.11 eV), and the change in the work of separation by 0.07 eV on average (8% of the mean size, and at most 0.18 eV). Harder searches on other potentials found a form over 0.05 eV lower, in the bulk or at the interface, in none of 20 random cases, and on the faces in 4 of 20. None of those tests had a compound wire or SiO2. An added guest in a conducting compound has many forms. This sort missed its lab check, of the sign of a guest's effect on adhesion. With the guest in the lowest form that counted on either face, r²SCAN (in some cases r²SCAN+rVV10) had the right sign in 12 of 13 cases where it lowers a measured adhesion, and in 6 of 11 where it raises one (3 of 11 before we found values on oxides' faces unsound, and stopped counting them). With the guest kept on the wire's face those were 9 of 13 and 9 of 11. Most of the measurements are loose, and a bare face can be far more reactive than a real one."], "members": [{"member": "H as an interstitial", "note": "In a form that counts on the faces, the pushed Al atom lies 4.4 Å from the guest. So they're nearly two separate defects, which may gain more by parting further than was allowed. In r²SCAN, PBEsol and RPBE, on the faces, the cell without the guest is magnetic, and the guest can change its moments. The clean Al3Sc parts more easily within itself, so this isn't where the joint would break, and its own atoms may also gain by staying on the other face. So its faces are metastable, and the value of a guest that disturbs them is unsure by up to about 0.4 eV. ", "r²SCAN": -0.39, "PBEsol": -0.25, "RPBE": -0.39}, {"member": "C as an interstitial", "note": "In r²SCAN, PBEsol and RPBE, on the faces, the cell without the guest is magnetic, and the guest can change its moments. The clean Al3Sc parts more easily within itself, so this isn't where the joint would break, and its own atoms may also gain by staying on the other face. So its faces are metastable, and the value of a guest that disturbs them is unsure by up to about 0.4 eV. ", "r²SCAN": 0.41, "PBEsol": 0.31, "RPBE": 0.29}, {"member": "N as an interstitial", "note": "In PBEsol, at the interface, there's no value. Another form or spin state lies over 0.05 eV below r²SCAN's lowest there, in that method. Relaxed again without the guest, the host of the form on the Al3Sc ends in another form, 0.39 eV below the clean parted cell in r²SCAN. The guest's energies there count from that host. If it takes that form only once the guest has gone, they're too high by as much. In r²SCAN, PBEsol and RPBE, on the faces, the cell without the guest is magnetic, and the guest can change its moments. The clean Al3Sc parts more easily within itself, so this isn't where the joint would break, and its own atoms may also gain by staying on the other face. So its faces are metastable, and the value of a guest that disturbs them is unsure by up to about 0.4 eV. ", "r²SCAN": 0.36, "RPBE": 0.31}, {"member": "F as an interstitial", "note": "In r²SCAN, PBEsol and RPBE, on the faces, the cell without the guest is magnetic, and the guest can change its moments. The clean Al3Sc parts more easily within itself, so this isn't where the joint would break, and its own atoms may also gain by staying on the other face. So its faces are metastable, and the value of a guest that disturbs them is unsure by up to about 0.4 eV. ", "r²SCAN": -0.95, "PBEsol": -0.9, "RPBE": -1.08}], "agreement": {"margin": 0.05, "all methods": {"on_each_member's_sign": {"agree": 4, "disagree": 0}, "on_each_pair's_order": {"agree": 5, "disagree": 0, "too_close_to_tell": 1}}, "RPBE against r²SCAN": {"on_each_member's_sign": {"agree": 4, "disagree": 0}, "on_each_pair's_order": {"agree": 5, "disagree": 0, "too_close_to_tell": 1}, "mean_difference": -0.075, "mean_absolute_difference_as_percent_of_the_mean_size": 14.2, "mean_absolute_difference_in_changes_between_members_as_percent_of_their_mean_size": 9.5}, "PBEsol against r²SCAN": {"on_each_member's_sign": {"agree": 3, "disagree": 0}, "on_each_pair's_order": {"agree": 3, "disagree": 0}, "mean_difference": 0.03, "mean_absolute_difference_as_percent_of_the_mean_size": 16.6, "mean_absolute_difference_in_changes_between_members_as_percent_of_their_mean_size": 17.6}}}, {"quantity": "change in the ideal work of separation, in eV for each guest, when the interface is parted into two free faces, with the guest on the face of the other material", "methods_and_checks": ["r²SCAN relaxations, from a learned potential's search, with the other methods as single points on those structures, scaled to their own lattices. They're at 0 K, with one guest in a small periodic cell. A guest is kept to its named sort of site, in the bulk too, though it may prefer another. In our tests on 6 cases at interfaces, twice the area moved the lowest segregation energy by 0.04 eV on average (8% of the mean size, and at most 0.11 eV), and the change in the work of separation by 0.07 eV on average (8% of the mean size, and at most 0.18 eV). Harder searches on other potentials found a form over 0.05 eV lower, in the bulk or at the interface, in none of 20 random cases, and on the faces in 4 of 20. None of those tests had a compound wire or SiO2. An added guest in a conducting compound has many forms. This sort missed its lab check, of the sign of a guest's effect on adhesion. With the guest in the lowest form that counted on either face, r²SCAN (in some cases r²SCAN+rVV10) had the right sign in 12 of 13 cases where it lowers a measured adhesion, and in 6 of 11 where it raises one (3 of 11 before we found values on oxides' faces unsound, and stopped counting them). With the guest kept on the wire's face those were 9 of 13 and 9 of 11. Most of the measurements are loose, and a bare face can be far more reactive than a real one."], "members": [{"member": "H as an interstitial", "note": "In a form that counts on the faces, the pushed Al atom lies 4.4 Å from the guest. So they're nearly two separate defects, which may gain more by parting further than was allowed. In r²SCAN, PBEsol and RPBE, on the faces, the cell without the guest is magnetic, and the guest can change its moments. The clean Al3Sc parts more easily within itself, so this isn't where the joint would break, and its own atoms may also gain by staying on the other face. So its faces are metastable, and the value of a guest that disturbs them is unsure by up to about 0.4 eV. ", "r²SCAN": -2.09, "PBEsol": -2.19, "RPBE": -2.12}, {"member": "C as an interstitial", "note": "In r²SCAN, PBEsol and RPBE, on the faces, the cell without the guest is magnetic, and the guest can change its moments. The clean Al3Sc parts more easily within itself, so this isn't where the joint would break, and its own atoms may also gain by staying on the other face. So its faces are metastable, and the value of a guest that disturbs them is unsure by up to about 0.4 eV. ", "r²SCAN": -0.71, "PBEsol": -1.79, "RPBE": -1.31}, {"member": "N as an interstitial", "note": "In PBEsol, at the interface, there's no value. Another form or spin state lies over 0.05 eV below r²SCAN's lowest there, in that method. Relaxed again without the guest, the host of the form on the Al3Sc ends in another form, 0.39 eV below the clean parted cell in r²SCAN. The guest's energies there count from that host. If it takes that form only once the guest has gone, they're too high by as much. In r²SCAN, PBEsol and RPBE, on the faces, the cell without the guest is magnetic, and the guest can change its moments. The clean Al3Sc parts more easily within itself, so this isn't where the joint would break, and its own atoms may also gain by staying on the other face. So its faces are metastable, and the value of a guest that disturbs them is unsure by up to about 0.4 eV. ", "r²SCAN": 1.9, "RPBE": 0.74}, {"member": "F as an interstitial", "note": "In r²SCAN, PBEsol and RPBE, on the faces, the cell without the guest is magnetic, and the guest can change its moments. The clean Al3Sc parts more easily within itself, so this isn't where the joint would break, and its own atoms may also gain by staying on the other face. So its faces are metastable, and the value of a guest that disturbs them is unsure by up to about 0.4 eV. ", "r²SCAN": 1.64, "PBEsol": 1.64, "RPBE": 1.14}], "agreement": {"margin": 0.05, "all methods": {"on_each_member's_sign": {"agree": 4, "disagree": 0}, "on_each_pair's_order": {"agree": 5, "disagree": 1}}, "RPBE against r²SCAN": {"on_each_member's_sign": {"agree": 4, "disagree": 0}, "on_each_pair's_order": {"agree": 5, "disagree": 1}, "mean_difference": -0.573, "mean_absolute_difference_as_percent_of_the_mean_size": 36.1, "mean_absolute_difference_in_changes_between_members_as_percent_of_their_mean_size": 24.4}, "PBEsol against r²SCAN": {"on_each_member's_sign": {"agree": 3, "disagree": 0}, "on_each_pair's_order": {"agree": 3, "disagree": 0}, "mean_difference": -0.393, "mean_absolute_difference_as_percent_of_the_mean_size": 26.6, "mean_absolute_difference_in_changes_between_members_as_percent_of_their_mean_size": 29.0}}}]}